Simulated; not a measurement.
{"series": "Defects on C's site in 3C-SiC, at a charge of 0, as scatterers of heat", "what_changes": "the guest", "about": "These values are gathered from the members' own records, and the series may have further members that aren't given here. A pair of members is compared in the methods that have both. The methods disagree on it if two put it in opposite orders, each by more than any stated margin, and it's otherwise too close to tell if one is within that margin. Signs are counted likewise. A percentage is null where the mean size is within the margin. Agreement between methods doesn't show that they're right.", "quantities": [{"quantity": "the thermal resistivity that 1e20 defects per cm³ add at 300 K, in m K/kW", "methods_and_checks": ["Each value is from VASP's force constants in that method, our T-matrix for one defect, and phono3py's Boltzmann equation, with our own sum over the three lowest branches. HSE06 and PBEsol take part of their force constants from r²SCAN, so the three aren't independent. Scattering by free carriers is left out, and for dopants that give them the measured added resistivity is typically four times r²SCAN's. For other impurities r²SCAN's is typically off by a factor of 1.6, either way. Both missed our pass mark of 1.5. Defects nearly always lower the conductivity, so the tally of signs says little here."], "members": [{"member": "H", "note": "In r²SCAN the guest has moved 0.9 Å off the site of the C that it replaces, so it isn't a plain substitution.", "r²SCAN": 3.99, "HSE06": 4.29, "PBEsol": 4.24}, {"member": "Be", "note": "It's rough in every method, for a reason that its own record gives.", "r²SCAN": 4.6, "HSE06": 4.47, "PBEsol": 6.01}, {"member": "Mg", "note": "In r²SCAN the guest has moved 1.4 Å off the site of the C that it replaces, so it isn't a plain substitution, and is more like an interstitial beside a vacancy.", "r²SCAN": 4.19, "HSE06": 4.22, "PBEsol": 5.62}, {"member": "Fe", "note": "It's rough in PBEsol, for a reason that its own record gives. In r²SCAN the guest has moved 1.2 Å off the site of the C that it replaces, so it isn't a plain substitution, and is more like an interstitial beside a vacancy.", "r²SCAN": 4.21, "HSE06": 4.13, "PBEsol": 5.28}, {"member": "Ni", "note": "It's rough in PBEsol, for a reason that its own record gives.", "r²SCAN": 6.2, "HSE06": 6.31, "PBEsol": 7.58}, {"member": "Cu", "r²SCAN": 3.16, "HSE06": 3.25, "PBEsol": 3.71}, {"member": "Ge", "r²SCAN": 2.94, "HSE06": 2.97, "PBEsol": 3.31}, {"member": "Zr", "note": "In r²SCAN the guest has moved 1.0 Å off the site of the C that it replaces, so it isn't a plain substitution, and is more like an interstitial beside a vacancy.", "r²SCAN": 6.05, "HSE06": 5.6, "PBEsol": 6.57}, {"member": "Ru", "r²SCAN": 3.61, "HSE06": 3.55, "PBEsol": 3.85}, {"member": "Sn", "r²SCAN": 4.2, "HSE06": 4.2, "PBEsol": 4.51}, {"member": "Hf", "note": "In r²SCAN the guest has moved 1.1 Å off the site of the C that it replaces, so it isn't a plain substitution, and is more like an interstitial beside a vacancy.", "r²SCAN": 7.38, "HSE06": 7.3, "PBEsol": 7.85}, {"member": "Pt", "r²SCAN": 5.64, "HSE06": 5.55, "PBEsol": 5.88}, {"member": "Pb", "r²SCAN": 5.41, "HSE06": 5.33, "PBEsol": 5.61}], "agreement": {"all methods": {"on_each_member's_sign": {"agree": 13, "disagree": 0}, "on_each_pair's_order": {"agree": 69, "disagree": 9}}, "HSE06 against r²SCAN": {"on_each_member's_sign": {"agree": 13, "disagree": 0}, "on_each_pair's_order": {"agree": 72, "disagree": 6}, "mean_difference": -0.0315, "mean_absolute_difference_as_percent_of_the_mean_size": 2.5, "mean_absolute_difference_in_changes_between_members_as_percent_of_their_mean_size": 11.9}, "PBEsol against r²SCAN": {"on_each_member's_sign": {"agree": 13, "disagree": 0}, "on_each_pair's_order": {"agree": 73, "disagree": 5}, "mean_difference": 0.649, "mean_absolute_difference_as_percent_of_the_mean_size": 13.7, "mean_absolute_difference_in_changes_between_members_as_percent_of_their_mean_size": 35.2}}}, {"quantity": "the fall in the conductivity, as a mean over directions, at 300 K with 1e20 defects per cm³, in per cent", "methods_and_checks": ["Each value is from VASP's force constants in that method, our T-matrix for one defect, and phono3py's Boltzmann equation, with our own sum over the three lowest branches. HSE06 and PBEsol take part of their force constants from r²SCAN, so the three aren't independent. Scattering by free carriers is left out, and for dopants that give them the measured added resistivity is typically four times r²SCAN's. For other impurities r²SCAN's is typically off by a factor of 1.6, either way. Both missed our pass mark of 1.5. Defects nearly always lower the conductivity, so the tally of signs says little here."], "members": [{"member": "H", "note": "In r²SCAN the guest has moved 0.9 Å off the site of the C that it replaces, so it isn't a plain substitution.", "r²SCAN": 65.5, "HSE06": 68.9, "PBEsol": 66.2}, {"member": "Be", "note": "It's rough in every method, for a reason that its own record gives.", "r²SCAN": 68.7, "HSE06": 69.8, "PBEsol": 73.5}, {"member": "Mg", "note": "In r²SCAN the guest has moved 1.4 Å off the site of the C that it replaces, so it isn't a plain substitution, and is more like an interstitial beside a vacancy.", "r²SCAN": 66.7, "HSE06": 68.6, "PBEsol": 72.2}, {"member": "Fe", "note": "It's rough in PBEsol, for a reason that its own record gives. In r²SCAN the guest has moved 1.2 Å off the site of the C that it replaces, so it isn't a plain substitution, and is more like an interstitial beside a vacancy.", "r²SCAN": 66.8, "HSE06": 68.1, "PBEsol": 71.0}, {"member": "Ni", "note": "It's rough in PBEsol, for a reason that its own record gives.", "r²SCAN": 74.7, "HSE06": 76.5, "PBEsol": 77.8}, {"member": "Cu", "r²SCAN": 60.1, "HSE06": 62.7, "PBEsol": 63.2}, {"member": "Ge", "r²SCAN": 58.4, "HSE06": 60.5, "PBEsol": 60.5}, {"member": "Zr", "note": "In r²SCAN the guest has moved 1.0 Å off the site of the C that it replaces, so it isn't a plain substitution, and is more like an interstitial beside a vacancy.", "r²SCAN": 74.3, "HSE06": 74.3, "PBEsol": 75.2}, {"member": "Ru", "r²SCAN": 63.3, "HSE06": 64.8, "PBEsol": 64.1}, {"member": "Sn", "r²SCAN": 66.7, "HSE06": 68.5, "PBEsol": 67.6}, {"member": "Hf", "note": "In r²SCAN the guest has moved 1.1 Å off the site of the C that it replaces, so it isn't a plain substitution, and is more like an interstitial beside a vacancy.", "r²SCAN": 77.9, "HSE06": 79.1, "PBEsol": 78.4}, {"member": "Pt", "r²SCAN": 72.9, "HSE06": 74.2, "PBEsol": 73.1}, {"member": "Pb", "r²SCAN": 72.1, "HSE06": 73.4, "PBEsol": 72.2}], "agreement": {"margin": 1.0, "all methods": {"on_each_member's_sign": {"agree": 13, "disagree": 0}, "on_each_pair's_order": {"agree": 61, "disagree": 1, "too_close_to_tell": 16}}, "HSE06 against r²SCAN": {"on_each_member's_sign": {"agree": 13, "disagree": 0}, "on_each_pair's_order": {"agree": 67, "disagree": 0, "too_close_to_tell": 11}, "mean_difference": 1.64, "mean_absolute_difference_as_percent_of_the_mean_size": 2.4, "mean_absolute_difference_in_changes_between_members_as_percent_of_their_mean_size": 12.9}, "PBEsol against r²SCAN": {"on_each_member's_sign": {"agree": 13, "disagree": 0}, "on_each_pair's_order": {"agree": 67, "disagree": 1, "too_close_to_tell": 10}, "mean_difference": 2.07, "mean_absolute_difference_as_percent_of_the_mean_size": 3.0, "mean_absolute_difference_in_changes_between_members_as_percent_of_their_mean_size": 30.9}}}, {"quantity": "the guest's mean stiffness against being moved alone, as a change in per cent from that of the atom that it replaces", "methods_and_checks": ["Each value is from VASP's force constants in that method, our T-matrix for one defect, and phono3py's Boltzmann equation, with our own sum over the three lowest branches. HSE06 and PBEsol take part of their force constants from r²SCAN, so the three aren't independent. Scattering by free carriers is left out, and for dopants that give them the measured added resistivity is typically four times r²SCAN's. For other impurities r²SCAN's is typically off by a factor of 1.6, either way. Both missed our pass mark of 1.5."], "members": [{"member": "H", "note": "In r²SCAN the guest has moved 0.9 Å off the site of the C that it replaces, so it isn't a plain substitution.", "r²SCAN": -83.0, "HSE06": -84.0, "PBEsol": -83.0}, {"member": "Be", "note": "It's rough in every method, for a reason that its own record gives.", "r²SCAN": -43.0, "HSE06": -41.0, "PBEsol": -40.0}, {"member": "Mg", "note": "In r²SCAN the guest has moved 1.4 Å off the site of the C that it replaces, so it isn't a plain substitution, and is more like an interstitial beside a vacancy.", "r²SCAN": -23.0, "HSE06": -26.0, "PBEsol": -25.0}, {"member": "Fe", "note": "It's rough in PBEsol, for a reason that its own record gives. In r²SCAN the guest has moved 1.2 Å off the site of the C that it replaces, so it isn't a plain substitution, and is more like an interstitial beside a vacancy.", "r²SCAN": -9.0, "HSE06": -10.0, "PBEsol": -15.0}, {"member": "Ni", "note": "It's rough in PBEsol, for a reason that its own record gives.", "r²SCAN": -15.0, "HSE06": -21.0, "PBEsol": -21.0}, {"member": "Cu", "r²SCAN": -26.0, "HSE06": -33.0, "PBEsol": -31.0}, {"member": "Ge", "r²SCAN": 8.0, "HSE06": 5.0, "PBEsol": 4.0}, {"member": "Zr", "note": "In r²SCAN the guest has moved 1.0 Å off the site of the C that it replaces, so it isn't a plain substitution, and is more like an interstitial beside a vacancy.", "r²SCAN": 7.0, "HSE06": 6.0, "PBEsol": 4.0}, {"member": "Ru", "r²SCAN": 8.0, "HSE06": 1.0, "PBEsol": 5.0}, {"member": "Sn", "r²SCAN": 8.0, "HSE06": 5.0, "PBEsol": 2.0}, {"member": "Hf", "note": "In r²SCAN the guest has moved 1.1 Å off the site of the C that it replaces, so it isn't a plain substitution, and is more like an interstitial beside a vacancy.", "r²SCAN": 11.0, "HSE06": 10.0, "PBEsol": 8.0}, {"member": "Pt", "r²SCAN": -11.0, "HSE06": -15.0, "PBEsol": -12.0}, {"member": "Pb", "r²SCAN": 2.0, "HSE06": 0.0, "PBEsol": -4.0}], "agreement": {"margin": 2.0, "all methods": {"on_each_member's_sign": {"agree": 10, "disagree": 0, "too_close_to_tell": 3}, "on_each_pair's_order": {"agree": 70, "disagree": 2, "too_close_to_tell": 6}}, "HSE06 against r²SCAN": {"on_each_member's_sign": {"agree": 11, "disagree": 0, "too_close_to_tell": 2}, "on_each_pair's_order": {"agree": 70, "disagree": 0, "too_close_to_tell": 8}, "mean_difference": -2.85, "mean_absolute_difference_as_percent_of_the_mean_size": 16.1, "mean_absolute_difference_in_changes_between_members_as_percent_of_their_mean_size": 10.7}, "PBEsol against r²SCAN": {"on_each_member's_sign": {"agree": 11, "disagree": 0, "too_close_to_tell": 2}, "on_each_pair's_order": {"agree": 71, "disagree": 0, "too_close_to_tell": 7}, "mean_difference": -3.23, "mean_absolute_difference_as_percent_of_the_mean_size": 18.9, "mean_absolute_difference_in_changes_between_members_as_percent_of_their_mean_size": 11.0}}}]}